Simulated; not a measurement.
{"material": "amorphous Si₀.₈Sm₀.₂O₁.₉ on GaN", "family": "amorphous insulators on GaN and silicon carbide", "design": {"channel": "GaN", "host": "Si", "guest": "Sm", "share": 0.2, "nitrogen": 0}, "what": "one periodic stack of amorphous Si₀.₈Sm₀.₂O₁.₉ and GaN(0001), with two interfaces", "formula": "Ga120Sm8H18N120O85Si32", "method": "Quenched from the melt with the learned potential PET-MAD, and partly relaxed in r²SCAN (our DFT code) with the channel's inner planes held. The barriers use this stack's line-up, HSE06 edges for the channel, and dielectric-dependent PBE0 edges for the vibrating glass. The channel is two mirrored halves, whose backs are capped with hydrogen and face each other across a gap.", "check_against_measurements": {"summary": "Barriers for holes were compared with 18 photoemission values from three groups, mostly of simple oxides on GaN. A change of insulator within one group's values was 0.63 eV off, against 1.03 eV for predicting no change, but among the metal oxides alone it was hardly better than predicting no change. Barriers for electrons failed the same check (1.6 eV off, no better than no change), and oxynitrides, the interface's own dipole and the other properties are unchecked.", "properties": {"barrier for holes": {"bar": "missed, with an error in a change of 0.63 eV, where 0.5 was allowed and predicting no change gives 1.03", "least_change_taken_as_resolved": "0.65 eV"}}, "failed": {"barrier for electrons": "an error in a change of 1.63 eV, against a bar of 0.50 and 1.60 for predicting no change"}}, "known_limit": "Against 12 measured cases on GaN and SiC, ten of this method's conduction edges were within about 0.8 eV, as often high as low. MgO's was about 3 eV too low, and that of an oxide of Al and Ti 1.5 eV too high. So a change in the barrier for electrons between insulators was no better than predicting none. Where our DFT code holds a lanthanide's 4f shell in the core, it uses pslibrary's PAW files with an added f projector. That projector was set by agreement with VASP, so a repeat in VASP isn't wholly independent.", "caveats": ["The learned potential treated Sm as Y. DFT has Sm with its 4f shell in the core, so the edges leave out any 4f levels.", "By our own rule, a cell is partly crystallised if its cations' strongest Bragg peak is over half a perfect crystal's. Glassy ones have 0.15 to 0.4 of it, and some lie between.", "The hybrid's gaps of these glasses can miss those of real films by about 2 eV either way. Silica's is 9.9 eV against a measured 8.9 (Afanas'ev and Stesmans, 2000), and MgO's barriers on GaN are 2.3 eV for holes and 0.1 for electrons, against a measured 1.2 and 2.8 (Supardan and colleagues, 2019)."], "against_photoemission": "This very pair wasn't compared. In the check's SiO₂ on GaN, the barrier for holes is within 0.1 eV of the median of 2 series of measurements (whose values span 1.2 eV). This design may miss by another amount.", "quench_ps": 13.8, "partly_crystallised": false, "strongest_bragg_peak_of_the_cations": 0.202, "barriers_ev": {"electrons": 3.817, "holes": 1.222}, "r2scan_gap_at_one_k_point_ev": 0.653, "largest_force_left_ev_angstrom": 0.036, "structure_from_learned_potential": {"lattice_angstrom": [[9.567, 5.524, 0.0], [-9.567, 5.524, 0.0], [0.0, 0.0, 47.467]], "sites_fractional": [["Ga", 0.0164, 0.5108, 0.5932], ["Ga", 0.1754, 0.8415, 0.588], ["Ga", 0.007, 0.0089, 0.5899], ["Ga", 0.1704, 0.3562, 0.59], ["Ga", 0.3268, 0.6537, 0.5935], ["Ga", 0.339, 0.1767, 0.5852], ["Ga", 0.5146, 0.5019, 0.589], ["Ga", 0.6724, 0.8264, 0.5939], ["Ga", 0.5066, 0.0101, 0.594], ["Ga", 0.6779, 0.3348, 0.5884], ["Ga", 0.8557, 0.6634, 0.5898], ["Ga", 0.8415, 0.1743, 0.5907], ["N", 0.1788, 0.6775, 0.5769], ["N", 0.3417, 0.0083, 0.5768], ["N", 0.1701, 0.1812, 0.5771], ["N", 0.3508, 0.5055, 0.5769], ["N", 0.5012, 0.8318, 0.583], ["N", 0.5099, 0.3369, 0.576], ["N", 0.6828, 0.6666, 0.5779], ["N", 0.834, 0.9992, 0.5797], ["N", 0.6714, 0.1638, 0.577], ["N", 0.8422, 0.4967, 0.5755], ["N", 0.0071, 0.8416, 0.5771], ["N", 0.0018, 0.3396, 0.5757], ["Ga", 0.1674, 0.6665, 0.5362], ["Ga", 0.3351, 0.0001, 0.5356], ["Ga", 0.1659, 0.169, 0.5358], ["Ga", 0.3352, 0.5009, 0.536], ["Ga", 0.4995, 0.8328, 0.5385], ["Ga", 0.5023, 0.3349, 0.535], ["Ga", 0.6692, 0.6671, 0.5365], ["Ga", 0.8326, 0.9998, 0.5372], ["Ga", 0.6671, 0.1657, 0.5363], ["Ga", 0.835, 0.4996, 0.5356], ["Ga", 0.0002, 0.8339, 0.5358], ["Ga", 0.9995, 0.3345, 0.5357], ["N", 0.0, 0.5, 0.5229], ["N", 0.1667, 0.8333, 0.5229], ["N", 0.0, 0.0, 0.5229], ["N", 0.1667, 0.3333, 0.5229], ["N", 0.3333, 0.6667, 0.5229], ["N", 0.3333, 0.1667, 0.5229], ["N", 0.5, 0.5, 0.5229], ["N", 0.6667, 0.8333, 0.5229], ["N", 0.5, 0.0, 0.5229], ["N", 0.6667, 0.3333, 0.5229], ["N", 0.8333, 0.6667, 0.5229], ["N", 0.8333, 0.1667, 0.5229], ["Ga", 0.0, 0.5, 0.4817], ["Ga", 0.1667, 0.8333, 0.4817], ["Ga", 0.0, 0.0, 0.4817], ["Ga", 0.1667, 0.3333, 0.4817], ["Ga", 0.3333, 0.6667, 0.4817], ["Ga", 0.3333, 0.1667, 0.4817], ["Ga", 0.5, 0.5, 0.4817], ["Ga", 0.6667, 0.8333, 0.4817], ["Ga", 0.5, 0.0, 0.4817], ["Ga", 0.6667, 0.3333, 0.4817], ["Ga", 0.8333, 0.6667, 0.4817], ["Ga", 0.8333, 0.1667, 0.4817], ["N", 0.1667, 0.6667, 0.4682], ["N", 0.3333, 1.0, 0.4682], ["N", 0.1667, 0.1667, 0.4682], ["N", 0.3333, 0.5, 0.4682], ["N", 0.5, 0.8333, 0.4682], ["N", 0.5, 0.3333, 0.4682], ["N", 0.6667, 0.6667, 0.4682], ["N", 0.8333, 1.0, 0.4682], ["N", 0.6667, 0.1667, 0.4682], ["N", 0.8333, 0.5, 0.4682], ["N", 0.0, 0.8333, 0.4682], ["N", 1.0, 0.3333, 0.4682], ["Ga", 0.1667, 0.6667, 0.427], ["Ga", 0.3333, 1.0, 0.427], ["Ga", 0.1667, 0.1667, 0.427], ["Ga", 0.3333, 0.5, 0.427], ["Ga", 0.5, 0.8333, 0.427], ["Ga", 0.5, 0.3333, 0.427], ["Ga", 0.6667, 0.6667, 0.427], ["Ga", 0.8333, 1.0, 0.427], ["Ga", 0.6667, 0.1667, 0.427], ["Ga", 0.8333, 0.5, 0.427], ["Ga", 0.0, 0.8333, 0.427], ["Ga", 1.0, 0.3333, 0.427], ["N", 0.0, 0.5, 0.4135], ["N", 0.1667, 0.8333, 0.4135], ["N", 0.0, 0.0, 0.4135], ["N", 0.1667, 0.3333, 0.4135], ["N", 0.3333, 0.6667, 0.4135], ["N", 0.3333, 0.1667, 0.4135], ["N", 0.5, 0.5, 0.4135], ["N", 0.6667, 0.8333, 0.4135], ["N", 0.5, 0.0, 0.4135], ["N", 0.6667, 0.3333, 0.4135], ["N", 0.8333, 0.6667, 0.4135], ["N", 0.8333, 0.1667, 0.4135], ["Ga", 0.0, 0.5, 0.3722], ["Ga", 0.1667, 0.8333, 0.3722], ["Ga", 0.0, 0.0, 0.3722], ["Ga", 0.1667, 0.3333, 0.3722], ["Ga", 0.3333, 0.6667, 0.3722], ["Ga", 0.3333, 0.1667, 0.3722], ["Ga", 0.5, 0.5, 0.3722], ["Ga", 0.6667, 0.8333, 0.3722], ["Ga", 0.5, 0.0, 0.3722], ["Ga", 0.6667, 0.3333, 0.3722], ["Ga", 0.8333, 0.6667, 0.3722], ["Ga", 0.8333, 0.1667, 0.3722], ["N", 0.1667, 0.6667, 0.3588], ["N", 0.3333, 1.0, 0.3588], ["N", 0.1667, 0.1667, 0.3588], ["N", 0.3333, 0.5, 0.3588], ["N", 0.5, 0.8333, 0.3588], ["N", 0.5, 0.3333, 0.3588], ["N", 0.6667, 0.6667, 0.3588], ["N", 0.8333, 1.0, 0.3588], ["N", 0.6667, 0.1667, 0.3588], ["N", 0.8333, 0.5, 0.3588], ["N", 0.0, 0.8333, 0.3588], ["N", 1.0, 0.3333, 0.3588], ["H", 0.3333, 1.0, 0.3373], ["H", 0.1667, 0.1667, 0.3373], ["H", 0.3333, 0.5, 0.3373], ["H", 0.5, 0.8333, 0.3373], ["H", 0.6667, 0.6667, 0.3373], ["H", 0.6667, 0.1667, 0.3373], ["H", 0.8333, 0.5, 0.3373], ["H", 0.0, 0.8333, 0.3373], ["H", 1.0, 0.3333, 0.3373], ["Ga", 0.9841, 0.4887, 0.9973], ["Ga", 0.1554, 0.8255, 0.0051], ["Ga", 0.9947, 0.9953, 0.0026], ["Ga", 0.1582, 0.3267, 0.9993], ["Ga", 0.3317, 0.6667, 0.9989], ["Ga", 0.326, 0.1656, 0.9985], ["Ga", 0.5026, 0.4954, 0.9993], ["Ga", 0.6669, 0.8291, 0.9997], ["Ga", 0.4983, 0.9954, 0.0], ["Ga", 0.6549, 0.323, 0.9999], ["Ga", 0.8297, 0.6617, 1.0], ["Ga", 0.8276, 0.1607, 0.0], ["N", 0.157, 0.6573, 0.0119], ["N", 0.3282, 0.9948, 0.0112], ["N", 0.1628, 0.1654, 0.0149], ["N", 0.3306, 0.497, 0.0107], ["N", 0.4987, 0.8301, 0.0133], ["N", 0.4911, 0.3247, 0.0141], ["N", 0.666, 0.6639, 0.014], ["N", 0.8285, 0.9969, 0.0141], ["N", 0.661, 0.1588, 0.0146], ["N", 0.8223, 0.4902, 0.0134], ["N", 0.9944, 0.8295, 0.0157], ["N", 0.9944, 0.3308, 0.0127], ["Ga", 0.1651, 0.6636, 0.0545], ["Ga", 0.3342, 0.0013, 0.0545], ["Ga", 0.1669, 0.1672, 0.055], ["Ga", 0.3334, 0.4991, 0.0535], ["Ga", 0.5007, 0.8333, 0.0544], ["Ga", 0.4992, 0.3324, 0.0545], ["Ga", 0.667, 0.6665, 0.0546], ["Ga", 0.8323, 0.9998, 0.0548], ["Ga", 0.6665, 0.1661, 0.0549], ["Ga", 0.8318, 0.4984, 0.0542], ["Ga", 0.9982, 0.8329, 0.0561], ["Ga", 0.9993, 0.3331, 0.0541], ["N", 0.0, 0.5, 0.0682], ["N", 0.1667, 0.8333, 0.0682], ["N", 0.0, 0.0, 0.0682], ["N", 0.1667, 0.3333, 0.0682], ["N", 0.3333, 0.6667, 0.0682], ["N", 0.3333, 0.1667, 0.0682], ["N", 0.5, 0.5, 0.0682], ["N", 0.6667, 0.8333, 0.0682], ["N", 0.5, 0.0, 0.0682], ["N", 0.6667, 0.3333, 0.0682], ["N", 0.8333, 0.6667, 0.0682], ["N", 0.8333, 0.1667, 0.0682], ["Ga", 0.0, 0.5, 0.1094], ["Ga", 0.1667, 0.8333, 0.1094], ["Ga", 0.0, 0.0, 0.1094], ["Ga", 0.1667, 0.3333, 0.1094], ["Ga", 0.3333, 0.6667, 0.1094], ["Ga", 0.3333, 0.1667, 0.1094], ["Ga", 0.5, 0.5, 0.1094], ["Ga", 0.6667, 0.8333, 0.1094], ["Ga", 0.5, 0.0, 0.1094], ["Ga", 0.6667, 0.3333, 0.1094], ["Ga", 0.8333, 0.6667, 0.1094], ["Ga", 0.8333, 0.1667, 0.1094], ["N", 0.1667, 0.6667, 0.1229], ["N", 0.3333, 1.0, 0.1229], ["N", 0.1667, 0.1667, 0.1229], ["N", 0.3333, 0.5, 0.1229], ["N", 0.5, 0.8333, 0.1229], ["N", 0.5, 0.3333, 0.1229], ["N", 0.6667, 0.6667, 0.1229], ["N", 0.8333, 1.0, 0.1229], ["N", 0.6667, 0.1667, 0.1229], ["N", 0.8333, 0.5, 0.1229], ["N", 0.0, 0.8333, 0.1229], ["N", 1.0, 0.3333, 0.1229], ["Ga", 0.1667, 0.6667, 0.1641], ["Ga", 0.3333, 1.0, 0.1641], ["Ga", 0.1667, 0.1667, 0.1641], ["Ga", 0.3333, 0.5, 0.1641], ["Ga", 0.5, 0.8333, 0.1641], ["Ga", 0.5, 0.3333, 0.1641], ["Ga", 0.6667, 0.6667, 0.1641], ["Ga", 0.8333, 1.0, 0.1641], ["Ga", 0.6667, 0.1667, 0.1641], ["Ga", 0.8333, 0.5, 0.1641], ["Ga", 0.0, 0.8333, 0.1641], ["Ga", 1.0, 0.3333, 0.1641], ["N", 0.0, 0.5, 0.1776], ["N", 0.1667, 0.8333, 0.1776], ["N", 0.0, 0.0, 0.1776], ["N", 0.1667, 0.3333, 0.1776], ["N", 0.3333, 0.6667, 0.1776], ["N", 0.3333, 0.1667, 0.1776], ["N", 0.5, 0.5, 0.1776], ["N", 0.6667, 0.8333, 0.1776], ["N", 0.5, 0.0, 0.1776], ["N", 0.6667, 0.3333, 0.1776], ["N", 0.8333, 0.6667, 0.1776], ["N", 0.8333, 0.1667, 0.1776], ["Ga", 0.0, 0.5, 0.2189], ["Ga", 0.1667, 0.8333, 0.2189], ["Ga", 0.0, 0.0, 0.2189], ["Ga", 0.1667, 0.3333, 0.2189], ["Ga", 0.3333, 0.6667, 0.2189], ["Ga", 0.3333, 0.1667, 0.2189], ["Ga", 0.5, 0.5, 0.2189], ["Ga", 0.6667, 0.8333, 0.2189], ["Ga", 0.5, 0.0, 0.2189], ["Ga", 0.6667, 0.3333, 0.2189], ["Ga", 0.8333, 0.6667, 0.2189], ["Ga", 0.8333, 0.1667, 0.2189], ["N", 0.1667, 0.6667, 0.2323], ["N", 0.3333, 1.0, 0.2323], ["N", 0.1667, 0.1667, 0.2323], ["N", 0.3333, 0.5, 0.2323], ["N", 0.5, 0.8333, 0.2323], ["N", 0.5, 0.3333, 0.2323], ["N", 0.6667, 0.6667, 0.2323], ["N", 0.8333, 1.0, 0.2323], ["N", 0.6667, 0.1667, 0.2323], ["N", 0.8333, 0.5, 0.2323], ["N", 0.0, 0.8333, 0.2323], ["N", 1.0, 0.3333, 0.2323], ["H", 0.3333, 1.0, 0.2538], ["H", 0.1667, 0.1667, 0.2538], ["H", 0.3333, 0.5, 0.2538], ["H", 0.5, 0.8333, 0.2538], ["H", 0.6667, 0.6667, 0.2538], ["H", 0.6667, 0.1667, 0.2538], ["H", 0.8333, 0.5, 0.2538], ["H", 0.0, 0.8333, 0.2538], ["H", 1.0, 0.3333, 0.2538], ["Si", 0.9027, 0.5693, 0.9435], ["Si", 0.607, 0.2195, 0.6476], ["O", 0.9181, 0.8397, 0.7595], ["O", 0.3908, 0.081, 0.7277], ["O", 0.0294, 0.6489, 0.921], ["O", 0.3325, 0.5385, 0.7664], ["O", 0.4962, 0.3779, 0.8074], ["O", 0.5804, 0.0293, 0.7426], ["O", 0.2867, 0.1662, 0.9609], ["O", 0.5751, 0.1791, 0.8251], ["Si", 0.2291, 0.433, 0.8673], ["Si", 0.1348, 0.142, 0.9526], ["O", 0.5397, 0.2211, 0.7733], ["O", 0.1528, 0.7555, 0.8746], ["O", 0.7188, 0.2098, 0.6683], ["O", 0.12, 0.3489, 0.7283], ["O", 0.156, 0.3838, 0.8345], ["O", 0.7511, 0.4972, 0.9279], ["O", 0.6836, 0.3496, 0.6263], ["Si", 0.6009, 0.4948, 0.932], ["O", 0.8895, 0.2321, 0.627], ["Si", 0.1519, 0.7907, 0.8035], ["O", 0.6862, 0.8196, 0.9623], ["O", 0.1317, 0.9142, 0.8156], ["O", 0.9309, 0.4186, 0.7137], ["O", 0.1032, 0.8148, 0.724], ["Si", 0.8457, 0.181, 0.659], ["O", 0.3694, 0.4042, 0.724], ["O", 0.0012, 0.4461, 0.7956], ["Sm", 0.9556, 0.9609, 0.6737], ["Si", 0.4209, 0.3115, 0.8833], ["O", 0.6858, 0.764, 0.6298], ["O", 0.1464, 0.6679, 0.662], ["O", 0.7497, 0.4228, 0.8051], ["O", 0.3068, 0.8468, 0.9209], ["O", 0.6228, 0.6406, 0.9189], ["Si", 0.4172, 0.328, 0.6492], ["O", 0.7972, 0.9014, 0.9108], ["O", 0.7714, 0.5313, 0.7053], ["O", 0.8722, 0.2351, 0.8288], ["Si", 0.6593, 0.1554, 0.948], ["O", 0.2904, 0.6072, 0.714], ["O", 0.9649, 0.7803, 0.659], ["O", 0.0565, 0.029, 0.6279], ["O", 0.3305, 0.1884, 0.6258], ["Sm", 0.9208, 0.8647, 0.8194], ["O", 0.7959, 0.1519, 0.9614], ["O", 0.9329, 0.0487, 0.8058], ["Si", 0.5411, 0.157, 0.7437], ["O", 0.502, 0.7104, 0.8304], ["O", 0.2383, 0.8168, 0.7746], ["O", 0.4269, 0.6503, 0.6498], ["Si", 0.0625, 0.7291, 0.6463], ["O", 0.7003, 0.187, 0.9156], ["O", 0.941, 0.458, 0.9587], ["O", 0.8103, 0.0249, 0.6637], ["O", 0.5164, 0.9916, 0.9576], ["Sm", 0.2932, 0.8241, 0.7341], ["Si", 0.5997, 0.8645, 0.8414], ["Si", 0.1277, 0.0491, 0.8944], ["O", 0.1158, 0.2773, 0.9611], ["O", 0.8461, 0.1455, 0.7228], ["Si", 0.1689, 0.647, 0.8548], ["O", 0.3637, 0.4091, 0.8672], ["O", 0.3052, 0.3421, 0.6674], ["O", 0.6307, 0.6343, 0.6796], ["Si", 0.6611, 0.7942, 0.9293], ["O", 0.1941, 0.889, 0.6284], ["O", 0.9913, 0.285, 0.6786], ["Sm", 0.4658, 0.5501, 0.802], ["O", 0.2794, 0.154, 0.8825], ["O", 0.9163, 0.6841, 0.9662], ["O", 0.7505, 0.871, 0.854], ["O", 0.5144, 0.0733, 0.6306], ["O", 0.1183, 0.3624, 0.8921], ["O", 0.2016, 0.0513, 0.672], ["Si", 0.2878, 0.4831, 0.7349], ["Si", 0.4216, 0.8358, 0.9398], ["O", 0.6161, 0.2557, 0.9639], ["Si", 0.8426, 0.9747, 0.8802], ["Si", 0.8217, 0.1008, 0.8071], ["Si", 0.5822, 0.2965, 0.805], ["O", 0.0155, 0.5021, 0.8496], ["O", 0.5139, 0.4806, 0.6316], ["Si", 0.8038, 0.4346, 0.7263], ["O", 0.8593, 0.5078, 0.7562], ["O", 0.5505, 0.9391, 0.8635], ["Si", 0.5678, 0.6454, 0.6494], ["O", 0.3412, 0.7123, 0.962], ["O", 0.5456, 0.2965, 0.8711], ["Sm", 0.6394, 0.1623, 0.8665], ["O", 0.2174, 0.7221, 0.8245], ["O", 0.12, 0.9158, 0.9095], ["O", 0.8632, 0.8015, 0.7073], ["O", 0.0096, 0.9988, 0.9649], ["Si", 0.1531, 0.7902, 0.9075], ["O", 0.5333, 0.8219, 0.9207], ["O", 0.8513, 0.1226, 0.8821], ["O", 0.7205, 0.902, 0.7502], ["Si", 0.7466, 0.7767, 0.7608], ["Si", 0.7394, 0.0557, 0.7484], ["Sm", 0.2904, 0.1978, 0.7095], ["Si", 0.0031, 0.8761, 0.7297], ["Si", 0.972, 0.2977, 0.7135], ["O", 0.5699, 0.4911, 0.9651], ["Si", 0.723, 0.6455, 0.7072], ["O", 0.7027, 0.7201, 0.792], ["O", 0.0679, 0.0361, 0.7186], ["O", 0.6602, 0.6492, 0.7379], ["Sm", 0.9516, 0.249, 0.9203], ["O", 0.0924, 0.132, 0.9189], ["O", 0.2745, 0.5994, 0.8673], ["Si", 0.8957, 0.5081, 0.7895], ["O", 0.9981, 0.9917, 0.8715], ["O", 0.5056, 0.2679, 0.666], ["O", 0.179, 0.4984, 0.6171], ["O", 0.6627, 0.2845, 0.7254], ["Si", 0.0136, 0.3892, 0.8269], ["O", 0.8048, 0.153, 0.7757], ["O", 0.6686, 0.9736, 0.8145], ["O", 0.9793, 0.6715, 0.7994], ["Si", 0.1993, 0.0358, 0.6392], ["O", 0.468, 0.3733, 0.9153], ["O", 0.9802, 0.6346, 0.6182], ["Sm", 0.2236, 0.5235, 0.6682]]}, "structure_after_r2scan": {"lattice_angstrom": [[9.567, 5.524, 0.0], [-9.567, 5.524, 0.0], [0.0, 0.0, 47.467]], "sites_fractional": [["Ga", 0.0155, 0.5098, 0.5939], ["Ga", 0.1726, 0.8401, 0.5889], ["Ga", 0.0046, 0.0079, 0.5897], ["Ga", 0.168, 0.3547, 0.5901], ["Ga", 0.3257, 0.6528, 0.5947], ["Ga", 0.3371, 0.1754, 0.5858], ["Ga", 0.5124, 0.5007, 0.5893], ["Ga", 0.6708, 0.8257, 0.5943], ["Ga", 0.5052, 0.0104, 0.5943], ["Ga", 0.6766, 0.3349, 0.5887], ["Ga", 0.8535, 0.6626, 0.5904], ["Ga", 0.8394, 0.1741, 0.5904], ["N", 0.1778, 0.6772, 0.5774], ["N", 0.3392, 0.0071, 0.5771], ["N", 0.169, 0.1802, 0.5771], ["N", 0.3486, 0.505, 0.5773], ["N", 0.5002, 0.8319, 0.5833], ["N", 0.5075, 0.3357, 0.5762], ["N", 0.6806, 0.6653, 0.578], ["N", 0.832, 0.9987, 0.5795], ["N", 0.6694, 0.1642, 0.5769], ["N", 0.8415, 0.4965, 0.5757], ["N", 0.0054, 0.8407, 0.5771], ["N", 0.0005, 0.3384, 0.5755], ["Ga", 0.1675, 0.6667, 0.5366], ["Ga", 0.3348, 0.9999, 0.536], ["Ga", 0.1659, 0.1691, 0.5359], ["Ga", 0.3351, 0.5011, 0.5362], ["Ga", 0.4991, 0.8327, 0.5388], ["Ga", 0.502, 0.3348, 0.5353], ["Ga", 0.6691, 0.6668, 0.5367], ["Ga", 0.8322, 0.9997, 0.5372], ["Ga", 0.6668, 0.1658, 0.5364], ["Ga", 0.835, 0.4996, 0.5358], ["Ga", 0.0, 0.8337, 0.536], ["Ga", 0.9996, 0.3346, 0.5357], ["N", 0.0, 0.5, 0.5229], ["N", 0.1667, 0.8333, 0.5229], ["N", 0.0, 0.0, 0.5229], ["N", 0.1667, 0.3333, 0.5229], ["N", 0.3333, 0.6667, 0.5229], ["N", 0.3333, 0.1667, 0.5229], ["N", 0.5, 0.5, 0.5229], ["N", 0.6667, 0.8333, 0.5229], ["N", 0.5, 0.0, 0.5229], ["N", 0.6667, 0.3333, 0.5229], ["N", 0.8333, 0.6667, 0.5229], ["N", 0.8333, 0.1667, 0.5229], ["Ga", 0.0, 0.5, 0.4817], ["Ga", 0.1667, 0.8333, 0.4817], ["Ga", 0.0, 0.0, 0.4817], ["Ga", 0.1667, 0.3333, 0.4817], ["Ga", 0.3333, 0.6667, 0.4817], ["Ga", 0.3333, 0.1667, 0.4817], ["Ga", 0.5, 0.5, 0.4817], ["Ga", 0.6667, 0.8333, 0.4817], ["Ga", 0.5, 0.0, 0.4817], ["Ga", 0.6667, 0.3333, 0.4817], ["Ga", 0.8333, 0.6667, 0.4817], ["Ga", 0.8333, 0.1667, 0.4817], ["N", 0.1667, 0.6667, 0.4682], ["N", 0.3333, 1.0, 0.4682], ["N", 0.1667, 0.1667, 0.4682], ["N", 0.3333, 0.5, 0.4682], ["N", 0.5, 0.8333, 0.4682], ["N", 0.5, 0.3333, 0.4682], ["N", 0.6667, 0.6667, 0.4682], ["N", 0.8333, 1.0, 0.4682], ["N", 0.6667, 0.1667, 0.4682], ["N", 0.8333, 0.5, 0.4682], ["N", 0.0, 0.8333, 0.4682], ["N", 1.0, 0.3333, 0.4682], ["Ga", 0.1667, 0.6667, 0.427], ["Ga", 0.3333, 1.0, 0.427], ["Ga", 0.1667, 0.1667, 0.427], ["Ga", 0.3333, 0.5, 0.427], ["Ga", 0.5, 0.8333, 0.427], ["Ga", 0.5, 0.3333, 0.427], ["Ga", 0.6667, 0.6667, 0.427], ["Ga", 0.8333, 1.0, 0.427], ["Ga", 0.6667, 0.1667, 0.427], ["Ga", 0.8333, 0.5, 0.427], ["Ga", 0.0, 0.8333, 0.427], ["Ga", 1.0, 0.3333, 0.427], ["N", 0.0, 0.5, 0.4135], ["N", 0.1667, 0.8333, 0.4135], ["N", 0.0, 0.0, 0.4135], ["N", 0.1667, 0.3333, 0.4135], ["N", 0.3333, 0.6667, 0.4135], ["N", 0.3333, 0.1667, 0.4135], ["N", 0.5, 0.5, 0.4135], ["N", 0.6667, 0.8333, 0.4135], ["N", 0.5, 0.0, 0.4135], ["N", 0.6667, 0.3333, 0.4135], ["N", 0.8333, 0.6667, 0.4135], ["N", 0.8333, 0.1667, 0.4135], ["Ga", 0.0, 0.5, 0.3722], ["Ga", 0.1667, 0.8333, 0.3722], ["Ga", 0.0, 0.0, 0.3722], ["Ga", 0.1667, 0.3333, 0.3722], ["Ga", 0.3333, 0.6667, 0.3722], ["Ga", 0.3333, 0.1667, 0.3722], ["Ga", 0.5, 0.5, 0.3722], ["Ga", 0.6667, 0.8333, 0.3722], ["Ga", 0.5, 0.0, 0.3722], ["Ga", 0.6667, 0.3333, 0.3722], ["Ga", 0.8333, 0.6667, 0.3722], ["Ga", 0.8333, 0.1667, 0.3722], ["N", 0.1667, 0.6667, 0.3588], ["N", 0.3333, 1.0, 0.3588], ["N", 0.1667, 0.1667, 0.3588], ["N", 0.3333, 0.5, 0.3588], ["N", 0.5, 0.8333, 0.3588], ["N", 0.5, 0.3333, 0.3588], ["N", 0.6667, 0.6667, 0.3588], ["N", 0.8333, 1.0, 0.3588], ["N", 0.6667, 0.1667, 0.3588], ["N", 0.8333, 0.5, 0.3588], ["N", 0.0, 0.8333, 0.3588], ["N", 1.0, 0.3333, 0.3588], ["H", 0.3333, 1.0, 0.3373], ["H", 0.1667, 0.1667, 0.3373], ["H", 0.3333, 0.5, 0.3373], ["H", 0.5, 0.8333, 0.3373], ["H", 0.6667, 0.6667, 0.3373], ["H", 0.6667, 0.1667, 0.3373], ["H", 0.8333, 0.5, 0.3373], ["H", 0.0, 0.8333, 0.3373], ["H", 1.0, 0.3333, 0.3373], ["Ga", 0.9855, 0.4909, 0.9973], ["Ga", 0.1539, 0.8259, 0.0042], ["Ga", 0.9957, 0.9978, 0.0026], ["Ga", 0.1591, 0.3289, 0.9999], ["Ga", 0.3318, 0.6691, 0.9992], ["Ga", 0.3271, 0.1676, 0.9988], ["Ga", 0.5039, 0.498, 0.9991], ["Ga", 0.6677, 0.8311, 0.0002], ["Ga", 0.498, 0.9963, 0.0001], ["Ga", 0.6553, 0.3244, 0.0004], ["Ga", 0.831, 0.664, 0.0004], ["Ga", 0.8272, 0.1623, 0.0007], ["N", 0.157, 0.6588, 0.0122], ["N", 0.3277, 0.9955, 0.0112], ["N", 0.1639, 0.1673, 0.0152], ["N", 0.332, 0.4997, 0.0108], ["N", 0.4994, 0.832, 0.0135], ["N", 0.4921, 0.3278, 0.0141], ["N", 0.6666, 0.6655, 0.0142], ["N", 0.8298, 0.9991, 0.0144], ["N", 0.6601, 0.1597, 0.0149], ["N", 0.8235, 0.4917, 0.0134], ["N", 0.9948, 0.832, 0.0159], ["N", 0.9945, 0.3326, 0.013], ["Ga", 0.1648, 0.664, 0.0543], ["Ga", 0.3338, 0.0011, 0.0542], ["Ga", 0.1669, 0.1673, 0.0551], ["Ga", 0.3337, 0.4996, 0.0534], ["Ga", 0.5008, 0.8337, 0.0545], ["Ga", 0.4991, 0.3328, 0.0545], ["Ga", 0.667, 0.6666, 0.0546], ["Ga", 0.8326, 0.0001, 0.0549], ["Ga", 0.6662, 0.1661, 0.0551], ["Ga", 0.832, 0.4986, 0.0542], ["Ga", 0.9985, 0.8333, 0.056], ["Ga", 0.9992, 0.3335, 0.0541], ["N", 0.0, 0.5, 0.0682], ["N", 0.1667, 0.8333, 0.0682], ["N", 0.0, 0.0, 0.0682], ["N", 0.1667, 0.3333, 0.0682], ["N", 0.3333, 0.6667, 0.0682], ["N", 0.3333, 0.1667, 0.0682], ["N", 0.5, 0.5, 0.0682], ["N", 0.6667, 0.8333, 0.0682], ["N", 0.5, 0.0, 0.0682], ["N", 0.6667, 0.3333, 0.0682], ["N", 0.8333, 0.6667, 0.0682], ["N", 0.8333, 0.1667, 0.0682], ["Ga", 0.0, 0.5, 0.1094], ["Ga", 0.1667, 0.8333, 0.1094], ["Ga", 0.0, 0.0, 0.1094], ["Ga", 0.1667, 0.3333, 0.1094], ["Ga", 0.3333, 0.6667, 0.1094], ["Ga", 0.3333, 0.1667, 0.1094], ["Ga", 0.5, 0.5, 0.1094], ["Ga", 0.6667, 0.8333, 0.1094], ["Ga", 0.5, 0.0, 0.1094], ["Ga", 0.6667, 0.3333, 0.1094], ["Ga", 0.8333, 0.6667, 0.1094], ["Ga", 0.8333, 0.1667, 0.1094], ["N", 0.1667, 0.6667, 0.1229], ["N", 0.3333, 1.0, 0.1229], ["N", 0.1667, 0.1667, 0.1229], ["N", 0.3333, 0.5, 0.1229], ["N", 0.5, 0.8333, 0.1229], ["N", 0.5, 0.3333, 0.1229], ["N", 0.6667, 0.6667, 0.1229], ["N", 0.8333, 1.0, 0.1229], ["N", 0.6667, 0.1667, 0.1229], ["N", 0.8333, 0.5, 0.1229], ["N", 0.0, 0.8333, 0.1229], ["N", 1.0, 0.3333, 0.1229], ["Ga", 0.1667, 0.6667, 0.1641], ["Ga", 0.3333, 1.0, 0.1641], ["Ga", 0.1667, 0.1667, 0.1641], ["Ga", 0.3333, 0.5, 0.1641], ["Ga", 0.5, 0.8333, 0.1641], ["Ga", 0.5, 0.3333, 0.1641], ["Ga", 0.6667, 0.6667, 0.1641], ["Ga", 0.8333, 1.0, 0.1641], ["Ga", 0.6667, 0.1667, 0.1641], ["Ga", 0.8333, 0.5, 0.1641], ["Ga", 0.0, 0.8333, 0.1641], ["Ga", 1.0, 0.3333, 0.1641], ["N", 0.0, 0.5, 0.1776], ["N", 0.1667, 0.8333, 0.1776], ["N", 0.0, 0.0, 0.1776], ["N", 0.1667, 0.3333, 0.1776], ["N", 0.3333, 0.6667, 0.1776], ["N", 0.3333, 0.1667, 0.1776], ["N", 0.5, 0.5, 0.1776], ["N", 0.6667, 0.8333, 0.1776], ["N", 0.5, 0.0, 0.1776], ["N", 0.6667, 0.3333, 0.1776], ["N", 0.8333, 0.6667, 0.1776], ["N", 0.8333, 0.1667, 0.1776], ["Ga", 0.0, 0.5, 0.2189], ["Ga", 0.1667, 0.8333, 0.2189], ["Ga", 0.0, 0.0, 0.2189], ["Ga", 0.1667, 0.3333, 0.2189], ["Ga", 0.3333, 0.6667, 0.2189], ["Ga", 0.3333, 0.1667, 0.2189], ["Ga", 0.5, 0.5, 0.2189], ["Ga", 0.6667, 0.8333, 0.2189], ["Ga", 0.5, 0.0, 0.2189], ["Ga", 0.6667, 0.3333, 0.2189], ["Ga", 0.8333, 0.6667, 0.2189], ["Ga", 0.8333, 0.1667, 0.2189], ["N", 0.1667, 0.6667, 0.2323], ["N", 0.3333, 1.0, 0.2323], ["N", 0.1667, 0.1667, 0.2323], ["N", 0.3333, 0.5, 0.2323], ["N", 0.5, 0.8333, 0.2323], ["N", 0.5, 0.3333, 0.2323], ["N", 0.6667, 0.6667, 0.2323], ["N", 0.8333, 1.0, 0.2323], ["N", 0.6667, 0.1667, 0.2323], ["N", 0.8333, 0.5, 0.2323], ["N", 0.0, 0.8333, 0.2323], ["N", 1.0, 0.3333, 0.2323], ["H", 0.3333, 1.0, 0.2538], ["H", 0.1667, 0.1667, 0.2538], ["H", 0.3333, 0.5, 0.2538], ["H", 0.5, 0.8333, 0.2538], ["H", 0.6667, 0.6667, 0.2538], ["H", 0.6667, 0.1667, 0.2538], ["H", 0.8333, 0.5, 0.2538], ["H", 0.0, 0.8333, 0.2538], ["H", 1.0, 0.3333, 0.2538], ["Si", 0.9098, 0.5783, 0.9435], ["Si", 0.6004, 0.2228, 0.6476], ["O", 0.8997, 0.835, 0.7601], ["O", 0.3878, 0.0882, 0.7271], ["O", 0.0342, 0.6636, 0.921], ["O", 0.3063, 0.533, 0.7673], ["O", 0.4936, 0.383, 0.8089], ["O", 0.572, 0.0332, 0.7441], ["O", 0.2912, 0.174, 0.9613], ["O", 0.5758, 0.1868, 0.8234], ["Si", 0.2364, 0.4494, 0.8669], ["Si", 0.1393, 0.1489, 0.9527], ["O", 0.5311, 0.232, 0.7722], ["O", 0.1512, 0.7658, 0.874], ["O", 0.711, 0.2132, 0.6685], ["O", 0.1149, 0.3501, 0.7249], ["O", 0.1687, 0.4063, 0.8332], ["O", 0.7563, 0.5038, 0.9288], ["O", 0.6788, 0.353, 0.6264], ["Si", 0.6082, 0.5071, 0.9316], ["O", 0.88, 0.2354, 0.6266], ["Si", 0.1506, 0.7988, 0.8032], ["O", 0.6915, 0.8273, 0.963], ["O", 0.1268, 0.9175, 0.8165], ["O", 0.9232, 0.4141, 0.7102], ["O", 0.091, 0.8205, 0.7248], ["Si", 0.8282, 0.1744, 0.6578], ["O", 0.3687, 0.4199, 0.7239], ["O", 0.0042, 0.4554, 0.7946], ["Sm", 0.937, 0.964, 0.6738], ["Si", 0.429, 0.3299, 0.8821], ["O", 0.6815, 0.7604, 0.6299], ["O", 0.1379, 0.6725, 0.6634], ["O", 0.7491, 0.4303, 0.8025], ["O", 0.3104, 0.8525, 0.9203], ["O", 0.645, 0.6584, 0.9188], ["Si", 0.4095, 0.3273, 0.6496], ["O", 0.8034, 0.9254, 0.9127], ["O", 0.7598, 0.5294, 0.705], ["O", 0.8825, 0.2483, 0.8286], ["Si", 0.6585, 0.1594, 0.9485], ["O", 0.285, 0.6149, 0.7146], ["O", 0.9538, 0.7811, 0.6587], ["O", 0.0495, 0.032, 0.6277], ["O", 0.3227, 0.1888, 0.6263], ["Sm", 0.9071, 0.8578, 0.8196], ["O", 0.7942, 0.1564, 0.9625], ["O", 0.9317, 0.0538, 0.8062], ["Si", 0.5364, 0.1631, 0.7436], ["O", 0.5012, 0.7224, 0.8327], ["O", 0.2401, 0.8302, 0.7748], ["O", 0.419, 0.651, 0.6477], ["Si", 0.0543, 0.7317, 0.6469], ["O", 0.702, 0.1936, 0.9165], ["O", 0.9486, 0.4656, 0.9581], ["O", 0.7776, 0.0134, 0.6602], ["O", 0.5167, 0.9951, 0.9578], ["Sm", 0.29, 0.8306, 0.7329], ["Si", 0.5994, 0.8742, 0.8444], ["Si", 0.1359, 0.0648, 0.8941], ["O", 0.1182, 0.2822, 0.962], ["O", 0.8359, 0.1424, 0.7237], ["Si", 0.1701, 0.6585, 0.8544], ["O", 0.3736, 0.4296, 0.8657], ["O", 0.2989, 0.3438, 0.6675], ["O", 0.6154, 0.6309, 0.6798], ["Si", 0.669, 0.8062, 0.9299], ["O", 0.1867, 0.891, 0.6292], ["O", 0.974, 0.261, 0.678], ["Sm", 0.4357, 0.5424, 0.8059], ["O", 0.2847, 0.1745, 0.8817], ["O", 0.9252, 0.6894, 0.9673], ["O", 0.7487, 0.8772, 0.8567], ["O", 0.5105, 0.0762, 0.6305], ["O", 0.1267, 0.3717, 0.8912], ["O", 0.1911, 0.0539, 0.6726], ["Si", 0.2797, 0.4895, 0.7351], ["Si", 0.4217, 0.8396, 0.9399], ["O", 0.6154, 0.2596, 0.9645], ["Si", 0.8475, 0.9884, 0.881], ["Si", 0.8238, 0.109, 0.8081], ["Si", 0.5806, 0.3049, 0.804], ["O", 0.0179, 0.5116, 0.8493], ["O", 0.5062, 0.4791, 0.6317], ["Si", 0.8018, 0.436, 0.7247], ["O", 0.8685, 0.5121, 0.7539], ["O", 0.5482, 0.9458, 0.8668], ["Si", 0.559, 0.6435, 0.649], ["O", 0.3372, 0.7207, 0.9627], ["O", 0.555, 0.3168, 0.8705], ["Sm", 0.6495, 0.176, 0.8653], ["O", 0.2177, 0.7302, 0.824], ["O", 0.1349, 0.9346, 0.9095], ["O", 0.8485, 0.7975, 0.7076], ["O", 0.0154, 0.0047, 0.965], ["Si", 0.1584, 0.803, 0.9069], ["O", 0.5323, 0.8196, 0.9218], ["O", 0.8569, 0.1366, 0.8813], ["O", 0.7038, 0.8987, 0.7509], ["Si", 0.7274, 0.771, 0.7614], ["Si", 0.7287, 0.0549, 0.7496], ["Sm", 0.2742, 0.201, 0.712], ["Si", 0.9857, 0.8751, 0.7304], ["Si", 0.9601, 0.2898, 0.7122], ["O", 0.5721, 0.5021, 0.9645], ["Si", 0.7087, 0.6418, 0.7074], ["O", 0.6838, 0.7163, 0.7925], ["O", 0.0453, 0.0353, 0.72], ["O", 0.6454, 0.6454, 0.7379], ["Sm", 0.9556, 0.2632, 0.9214], ["O", 0.1005, 0.1441, 0.9192], ["O", 0.2752, 0.6135, 0.8682], ["Si", 0.8972, 0.5145, 0.7877], ["O", 0.0012, 0.0023, 0.8726], ["O", 0.4996, 0.2693, 0.666], ["O", 0.1712, 0.4956, 0.6173], ["O", 0.663, 0.2853, 0.7256], ["Si", 0.0203, 0.4032, 0.826], ["O", 0.7977, 0.1529, 0.7766], ["O", 0.673, 0.9903, 0.8188], ["O", 0.9795, 0.6769, 0.798], ["Si", 0.1899, 0.037, 0.6399], ["O", 0.473, 0.3914, 0.9144], ["O", 0.9773, 0.6362, 0.6186], ["Sm", 0.2129, 0.5196, 0.6698]]}, "definitions": "The barrier for holes is the channel's valence edge less the insulator's, and that for electrons is the insulator's conduction edge less the channel's. By our own rule, the glass's valence edge passes over one filled level for every 20 anions, which in oxides usually puts it 0.2 to 0.7 eV under the highest, and with nitrogen can put it further. Its conduction edge passes over up to as many empty levels that are spread over fewer than ten atoms.", "run_times": ["r²SCAN and HSE06 on the channel's crystal in our DFT code (4 atoms): 11 s on 16 vCPUs (Intel Xeon).", "melt, quench and vibrations of the glass with PET-MAD, 6 runs (116 atoms): 2,537 to 2,732 s each on 4 vCPUs (AMD EPYC).", "r²SCAN relaxation of the glass in our DFT code, 6 runs (116 atoms): 136 to 487 s each on 16 vCPUs (AMD EPYC, Intel Xeon).", "levels of the glass in our DFT code, once with HSE06 and twice with dielectric-dependent PBE0, 6 runs (116 atoms): 236 to 790 s each on 16 vCPUs (AMD EPYC, Intel Xeon).", "melt and quench of the insulator on the channel with PET-MAD, 10 runs (293 atoms): 911 to 1,542 s each on 16 vCPUs (AMD EPYC, Intel Xeon).", "r²SCAN relaxation of the stack in our DFT code, 10 runs (383 atoms): 429 to 1,152 s each on 16 vCPUs (AMD EPYC, Intel Xeon)."]}